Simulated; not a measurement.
{"formula": "MgTiNi2Sb2", "space_group": "I-42d", "property": "second-order optical susceptibility", "method": {"name": "r²SCAN perturbation theory to third order, for the electrons at low frequency with the ions held", "program": "The DFT code, with our own scripts for the figures over directions", "known_error": "The error of these figures isn't known, since our tests against measurement counted no such run."}, "notes": ["The response has local fields but no excitons, and keeps r²SCAN's own gap, which is about 0.4 eV on its k-mesh, though a mesh can miss the band edges.", "A direction in square brackets is a lattice vector's.", "The values leave out spin–orbit coupling."], "caution": "Some of these results are doubtful; see the notes after them.", "values": {"powder_d_pm_per_V": null, "largest_d_with_pump_and_harmonic_polarised_alike_pm_per_V": null}, "structure": {"cell": {"a": 5.952, "c": 11.931}, "sites": [["Mg", "4a", 0, 0, 0], ["Ti", "4b", 0, 0, 0.5], ["Ni", "8d", 0.2689, 0.25, 0.125], ["Sb", "8c", 0, 0, 0.2468]], "relaxed_in": "r²SCAN", "starting_structure": "a calculated one from the Open Quantum Materials Database"}, "ground_state": {"method": "r²SCAN", "program": "dft", "energy_above_hull_meV_per_atom": 0, "magnetic_order": "none"}, "notes_on_the_results": {"notes": ["This run failed a check, so its figures are only in these notes, as calculated, and aren't given as values. In r²SCAN the least direct gap is only 0.44 eV, under our limit of 0.7 eV, below which a response of third order depends strongly on the gap, and may not be converged.", "d = χ⁽²⁾/2 in pm/V, with x, y and z along a, b and c: d₁₄ = −90.2, and symmetry gives the rest.", "Kurtz and Perry's root mean square over orientations, as for a powder, is 76.3 pm/V. With the pump and its harmonic polarised alike, d reaches 104 pm/V, along [221].", "The electrons' refractive index at low frequency is 4.500 for light polarised across c and 4.474 along it. Miller's ratio, the powder's d over the cube of the mean susceptibility of 19.2, is 0.011 pm/V. The run bounds its own numerical error at 0.78 pm/V in an entry of d.", "The remaining notes are on the crystal's structure and ground state.", "Without spin–orbit coupling, a narrow gap in r²SCAN of a compound of Sb, Te, Hg or Tl can be too wide as well as too narrow."]}, "run_times": {"this_property": ["r²SCAN DFPT Raman tensors and χ⁽²⁾ with their ground state (12 atoms, 4×4×4 k-mesh, 8×8×8 k-mesh for the density and further k-points of its own for the field's response): 7.5 min on 16 vCPUs (Intel Xeon)."]}}